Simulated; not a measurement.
{"formula": "Rb3GdSi2O7", "space_group": "P6_3/mmc", "property": "Mössbauer parameters", "of": {"nucleus": "155Gd"}, "method": {"name": "r²SCAN", "program": "dft", "known_error": "In our tests its isomer shifts missed 17 measured ones by 0.02 mm/s on average, of a range of 0.7."}, "notes": ["The parameters are for atoms at rest. Velocities are for the γ ray of 86.5 keV. The coupling is eQVzz, for the ground level's tabulated quadrupole moment Q of +1270 mb (Stone, IAEA, INDC(NDS)-0833, 2021).", "The isomer shift is against a source in SmPd₃, from the density at the nucleus by a straight line that is fitted to the measured shifts of 17 sites. Thirteen of those sites are in closely related silicides, and none is in an oxide. In our tests on three metals, Vzz was 0.4 to 1.6 times the measured one.", "Spin–orbit coupling is left out, which can move the gradients at and beside Gd. In our tests it moved some heavy elements' by next to nothing, and Bi's in Bi₂Se₃ by over half.", "The gradients are those of the magnetic state, whose order, uneven filling of the orbitals or slight distortion can give a site a gradient or an asymmetry that the structure's symmetry forbids.", "The remaining notes are on the crystal's structure and ground state.", "The gap in r²SCAN is typically 20 to 30% too narrow, by our tests.", "r²SCAN can choose the wrong magnetic order, or give one to a crystal that really has none."], "caution": "The crystal's structure or ground state is in some doubt; see the notes after the results.", "values": {"sites": {"Gd": {"isomer_shift_mm_per_s": 0.54, "quadrupole_coupling_mm_per_s": 0.18, "Vzz_1e21_V_per_m2": 0.41, "asymmetry": 0, "Vzz_axis": "along c"}}}, "structure": {"cell": {"a": 5.908, "c": 14.205}, "sites": [["Rb", "2b", 0, 0, 0.25], ["Rb", "4f", "1/3", "2/3", 0.596], ["Gd", "2a", 0, 0, 0], ["Si", "4f", "1/3", "2/3", 0.1327], ["O", "2c", "1/3", "2/3", 0.25], ["O", "12k", 0.1826, 0.3652, 0.0962]], "relaxed_in": "r²SCAN", "starting_structure": "a guess, made by putting other elements into another crystal's structure, and relaxing or resizing it with learned potentials"}, "ground_state": {"method": "r²SCAN", "program": "dft", "energy_above_hull_meV_per_atom": 0, "magnetic_order": "ferromagnetic", "kind_of_order_is_decided_in_this_method": false}, "notes_on_the_results": {"notes": ["No hyperfine field is given, since in our tests at Eu and Gd its contact part was 3 to 8 times the whole measured field.", "The remaining notes are on the crystal's structure and ground state.", "The magnetic order is undecided, since the lowest states are too close to rank with confidence."]}, "run_times": {"this_property": ["r²SCAN single point with electric field gradients (26 atoms, 147 k-points, spin-polarised): 19 s on 16 vCPUs (AMD EPYC)."]}}